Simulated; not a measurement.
{"formula": "SiAsSe3", "space_group": "R-3", "property": "relaxed structure and formation energy", "method": {"name": "r²SCAN+rVV10", "program": "dft", "known_error": "On layered crystals in our tests, it missed measured formation enthalpies by 0.08 eV per atom and volumes by 1.9% on average. Its competing phases and elements may have used any of our builds. Put on one zero, their energies agreed within 0.13 meV per atom in nine of ten, but about one magnetic run in fifty ended in another state."}, "notes": ["The hull is built from a list of measured and predicted phases of these elements, in the same method. Most of those were relaxed by a learned potential and then loosely by DFT, which in a few left the potential's cell as it was.", "The formation energy is relative to diamond Si, grey As and trigonal Se.", "Our list of phases has no other structure of this formula, so none was compared.", "The gap in r²SCAN+rVV10 is typically 20 to 30% too narrow, by our tests."], "caution": "Some of these results are doubtful; see the notes after them.", "structure": {"cell": {"a": 6.425, "c": 21.658}, "sites": [["As", "6c", 0, 0, 0.1943], ["Si", "6c", 0, 0, 0.447], ["Se", "18f", -0.0115, 0.3287, 0.5893]], "relaxed_in": "r²SCAN+rVV10", "before_relaxation": {"source": "a guess, made by putting other elements into a known structure and scaling its cell", "space_group": "R-3", "cell": {"a": 6.615, "c": 20.381}, "sites": [["As", "6c", 0, 0, 0.1668], ["Si", "6c", 0, 0, 0.4482], ["Se", "18f", 0.0003, 0.3321, 0.5879]]}}, "values": {"formation_energy_eV_per_atom": -0.282, "energy_above_hull_meV_per_atom": 66, "cohesive_energy_eV_per_atom": 3.48, "band_gap_eV": 1.37, "gap_is_direct": false, "least_direct_gap_eV": 1.52, "density_g_per_cm3": 4.37, "volume_Å3_per_atom": 25.81, "magnetic_order": "none", "dimensions_of_bonding": 2, "is_polar": false, "nearest_neighbours_Å": {"Si–Se": 2.29, "As–Se": 2.47}, "neighbours": {"As": "3 Se at 2.47 Å [AsSe₃ trigonal pyramid]", "Si": "3 Se at 2.29 Å and 1 Si at 2.30 Å [SiSe₃, with angles of 109°]", "Se": "1 Si at 2.29 Å and 1 As at 2.47 Å (Si–Se–As 104°)"}, "lowest_mixture_of_other_formulas": [{"formula": "SiSe2", "space_group": "P2_1/c", "share_of_atoms": 0.6, "formation_energy_eV_per_atom": -0.504, "structure_is_by_analogy": true}, {"formula": "As2Se3", "space_group": "P2_1/c", "share_of_atoms": 0.333, "formation_energy_eV_per_atom": -0.137, "structure_is_from": "the Materials Project"}, {"formula": "As", "share_of_atoms": 0.067}], "energy_above_that_mixture_meV_per_atom": 66}, "notes_on_the_results": {"notes": ["DFT reaches this structure both by itself and after a learned potential has taken the relaxation's first steps. No distortion of lower symmetry was looked for, except any that an order of spins or orbitals brings, so the crystal may be unstable against one.", "The crystal's relaxation moved far from the starting structure.", "Through its 3 Se, As shares corners with 3 Si. Through its 3 Se, Si shares corners with 3 As.", "The strongest bonds, judged by their lengths, form layers, and the shortest contact between those is Se–Se at 3.92 Å.", "The SiSe₂ in the mixture lies 15 meV per atom below a measured form, which is in space group Ibam (COD 2107125).", "No moments survive from a start with parallel spins.", "The band gap is indirect, from a point near k = (0.05, 0.03, 1.49) to a point near k = (0.3, 0.25, 0.2). The least direct gap lies at the zone-boundary point k = (0, 0, 1.5). Here k is in the reciprocal axes of the conventional cell."]}, "run_times": {"relaxation_and_ground_state": ["The learned potential PET-MAD, first guess at the structure, which DFT may not use (10 atoms): 12 s on 4 vCPUs (Intel Xeon).", "r²SCAN+rVV10 single point, 2 runs (10 atoms, spin-polarised): 9 s (36 k-points) and 9 s (50 k-points) on 4 vCPUs (AMD EPYC).", "r²SCAN+rVV10 relaxation (10 atoms, 36 k-points, 9 steps): 20 s on 4 vCPUs (AMD EPYC).", "r²SCAN+rVV10 relaxation, 2 runs (10 atoms): 10 s (50 k-points, 10 steps) and 10 s (196 k-points, 5 steps) on 16 vCPUs (AMD EPYC).", "r²SCAN+rVV10 single point with band energies, 2 runs (10 atoms, 50 k-points): 5 s (bands at 64 k-points) and 6 s (bands at 49 k-points) on 16 vCPUs (AMD EPYC).", "r²SCAN+rVV10 single point with band energies (10 atoms, 50 k-points, bands at 45 k-points): 21 s on 4 vCPUs (AMD EPYC).", "Together these used 13 vCPU-minutes."]}}